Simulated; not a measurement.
{"formula": "Y2Rh2In", "space_group": "C2/c", "property": "relaxed structure and formation energy", "method": {"name": "r²SCAN", "program": "dft", "known_error": "On alloys and other crystals with few anions or none in our tests, it missed measured formation enthalpies by 0.05 eV per atom and volumes by 1.5% on average. Its competing phases and elements may have used any of our builds. Put on one zero, their energies agreed within 0.13 meV per atom in nine of ten, but about one magnetic run in fifty ended in another state."}, "notes": ["A learned potential took the relaxation's first steps, and DFT finished it. No distortion of lower symmetry was looked for, except any that an order of spins or orbitals brings, so the crystal may be unstable against one.", "The hull is built from a list of measured and predicted phases of these elements, in the same method. Most of those were relaxed by a learned potential and then loosely by DFT, which in a few left the potential's cell as it was.", "In our tests the cohesive energies of 22 transition metals missed by 0.4 eV per atom on average, and a compound carries its elements' errors in proportion.", "The states at the Fermi level are averaged over about 0.1 eV.", "The formation energy is relative to hcp Y (ferromagnetic in r²SCAN, unlike the real metal; the moments lower that metal by about 40 meV per Y atom), fcc Rh and tetragonal In."], "structure": {"cell": {"a": 10.175, "b": 5.453, "c": 8.091, "beta": 107.54}, "sites": [["Y", "8f", 0.146, 0.161, 0.1483], ["Rh", "8f", 0.1385, 0.3509, 0.5107], ["In", "4e", 0, 0.6601, 0.25]], "relaxed_in": "r²SCAN", "before_relaxation": {"source": "a calculated one from the Alexandria database", "space_group": "C2/c", "cell": {"a": 10.264, "b": 5.482, "c": 8.105, "beta": 107.39}, "sites": [["Y", "8f", 0.1467, 0.1596, 0.149], ["Rh", "8f", 0.1379, 0.3516, 0.5098], ["In", "4e", 0, 0.6641, 0.25]]}}, "values": {"formation_energy_eV_per_atom": -0.834, "energy_above_hull_meV_per_atom": 19, "cohesive_energy_eV_per_atom": 5.14, "band_gap_eV": 0.0, "states_at_fermi_level_per_eV_per_atom": 0.6, "unenhanced_sommerfeld_coefficient_mJ_per_K2_per_mol_of_atoms": 1.42, "density_g_per_cm3": 7.73, "volume_Å3_per_atom": 21.4, "magnetic_order": "none", "dimensions_of_bonding": 3, "is_polar": false, "nearest_neighbours_Å": {"Rh–Rh": 2.57, "Rh–In": 2.72, "Y–Rh": 2.88}, "neighbours": {"Y": "6 Rh at 2.88 to 3.32 Å, 4 In at 3.26 to 3.44 Å and 3 Y (2 at 3.54 and 1 at 3.66 Å)", "Rh": "1 Rh at 2.57 Å, 2 In at 2.72 and 2.74 Å and 6 Y at 2.88 to 3.32 Å [1 more Rh at 3.21 Å]", "In": "4 Rh (2 at 2.72 and 2 at 2.74 Å) and 8 Y at 3.26 to 3.44 Å"}, "lowest_mixture_of_other_formulas": [{"formula": "YRhIn", "space_group": "Pnma", "share_of_atoms": 0.6, "formation_energy_eV_per_atom": -0.839, "structure_is_by_analogy": true}, {"formula": "YRh", "space_group": "Pm-3m", "share_of_atoms": 0.4, "formation_energy_eV_per_atom": -0.874, "structure_is_from": "the Materials Project"}], "energy_above_that_mixture_meV_per_atom": 19}, "notes_on_the_results": {"notes": ["Another structure of this formula, one from Alexandria in space group Immm, lies 10 meV per atom below the crystal. That structure has a formation energy of −0.844 eV per atom and 21.3 Å³ per atom, and is listed with 5 atoms in its primitive cell. On its own mesh of k-points, that structure's gap is zero in r²SCAN.", "No lower state came from starting with parallel or opposed spins."]}, "run_times": {"relaxation_and_ground_state": ["The learned potential PET-MAD, first guess at the structure, which DFT may not use (10 atoms): 10 s on 4 vCPUs (Intel Xeon).", "r²SCAN single point, 2 runs (10 atoms): 16 s (192 k-points, light settings) and 29 s (50 k-points, spin-polarised) on 4 vCPUs (Intel Xeon).", "r²SCAN single point, 9 runs: from 9 s to 29 s (both of those: 10 atoms, 192 k-points, spin-polarised, light settings) on 16 vCPUs, summing to 2.5 min.", "r²SCAN relaxation (10 atoms, 192 k-points, 6 steps): 13 s on 16 vCPUs (AMD EPYC).", "r²SCAN single point with band energies (10 atoms, 200 k-points, bands at 297 k-points): 11 s on 16 vCPUs (Intel Xeon).", "Together these used 50 vCPU-minutes."]}}